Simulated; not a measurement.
{"material": "amorphous C₆₄Si₁₉B₁₇ at 2.982 g/cm³", "nominal_atomic_percent": {"B": 17.0, "C": 64.0, "Si": 19.0}, "how_its_cells_were_made": "Learned potentials (NEPs) cooled 6 melts of about 100 atoms (starting temperature 4100 to 4600 K) at 9 to 38 K/ps, at the stated density. Of several coolings of each, the amorphous one of lowest energy was annealed by the learned potential PET-MAD. The amorphous ones were 4 from NEP89 and 2 from the NEP fitted to PBEsol. VASP, in r²SCAN+rVV10 without spin, then relaxed each glass's atoms at 0 K. Springs hindered gas molecules from forming while it was hot. The density is an input. So fast a quench leaves far more dangling bonds than a real film has, and the composition may really crystallise or unmix.", "cell": "Number 3 of 6. One cell's values scatter about the glass's.", "atoms_in_the_cell": {"B": 16, "C": 63, "Si": 19}, "structure": {"method": "A learned potential's quench, last relaxed in r²SCAN+rVV10 by our DFT code.", "cubic_cell_side_angstrom": 9.34, "positions_angstrom": {"B": [[3.17, 8.99, 7.91], [1.07, 7.85, 6.36], [9.1, 0.55, 2.61], [6.03, 8.48, 6.57], [1.23, 4.72, 1.29], [6.91, 0.78, 4.11], [2.95, 3.0, 8.44], [4.34, 8.18, 2.6], [6.21, 1.29, 8.52], [7.8, 0.16, 1.1], [7.24, 2.41, 2.5], [3.17, 2.18, 5.07], [0.92, 2.62, 3.31], [1.19, 3.57, 8.3], [2.25, 5.9, 8.55], [9.03, 2.51, 0.91]], "C": [[6.57, 6.9, 2.36], [8.17, 1.21, 4.95], [6.08, 1.83, 3.31], [9.17, 5.98, 2.9], [3.99, 3.5, 4.78], [8.39, 6.65, 0.73], [7.17, 3.6, 5.46], [0.93, 1.06, 3.53], [5.91, 4.55, 2.93], [2.21, 5.68, 3.61], [0.12, 7.97, 7.61], [4.62, 4.14, 2.11], [5.56, 2.5, 0.05], [5.03, 6.84, 2.41], [5.27, 7.44, 7.47], [4.4, 6.01, 5.43], [3.4, 6.72, 9.2], [5.74, 6.39, 4.86], [7.95, 1.15, 6.51], [7.12, 6.39, 1.09], [0.15, 3.76, 1.72], [4.15, 9.13, 1.42], [0.33, 0.57, 4.87], [5.58, 0.75, 6.91], [7.25, 3.98, 2.32], [3.56, 1.15, 1.81], [6.67, 1.72, 7.01], [6.17, 5.6, 0.31], [5.83, 6.01, 3.34], [1.29, 7.36, 1.97], [2.1, 2.22, 6.14], [8.65, 4.42, 2.81], [4.21, 8.38, 5.11], [8.39, 8.54, 2.25], [0.03, 3.58, 4.17], [9.03, 2.25, 6.48], [5.73, 7.97, 5.03], [1.29, 4.92, 9.11], [8.21, 1.52, 1.73], [2.16, 0.15, 9.01], [1.69, 3.19, 2.03], [0.9, 1.35, 6.23], [2.25, 5.93, 7.04], [2.49, 4.67, 6.37], [2.15, 3.38, 7.08], [6.67, 3.23, 6.86], [3.65, 7.13, 5.65], [9.11, 7.25, 1.88], [7.9, 5.39, 7.43], [3.91, 4.63, 5.8], [0.62, 8.32, 4.93], [8.96, 2.98, 7.75], [2.45, 7.15, 6.41], [7.16, 8.09, 2.96], [7.06, 9.34, 9.12], [7.76, 3.9, 7.9], [4.41, 3.12, 8.6], [0.14, 2.18, 8.81], [3.49, 8.6, 3.8], [1.29, 5.85, 2.4], [4.15, 7.75, 8.29], [6.59, 8.65, 4.05], [8.46, 2.8, 5.14]], "Si": [[5.26, 8.99, 9.27], [0.73, 0.45, 7.97], [5.05, 4.07, 7.22], [9.16, 6.3, 8.46], [8.95, 6.74, 4.62], [7.79, 8.78, 7.44], [1.1, 4.99, 4.96], [4.95, 2.31, 1.8], [5.76, 3.31, 4.29], [3.17, 4.19, 3.2], [2.35, 1.86, 0.63], [6.88, 3.9, 0.34], [1.97, 7.6, 3.72], [4.51, 5.69, 1.02], [6.14, 5.92, 7.9], [2.81, 0.94, 3.52], [7.37, 5.51, 5.62], [2.52, 8.08, 0.8], [3.88, 0.57, 6.3]]}}, "density": {"method": "It's an input.", "g_per_cm3": 2.98}, "pressure": {"method": "The static pressure at that density, in r²SCAN+rVV10 by our DFT code.", "known_error": "It was within 1.5 GPa of VASP's in 19 films. It depends on the quench, and isn't a prediction of a deposited film's stress.", "gpa": 8.8}, "thermal_conductivity": {"method": "Calculated by the harmonic theory of Allen and Feldman, in r²SCAN+rVV10 without spin, by our plane-wave PAW DFT code. That relaxed the cell's atoms again at its volume, to 0.003 eV/Å, and found its force constants by perturbation theory, at 500 eV and the k-point (¼, ¼, ¼). They were interpolated to 4×4×4 wavevectors, with the long-ranged forces of the Born charges. A mode's diffusivity sums its couplings to the others by the heat flux, and we gave that sum's delta function a Gaussian's standard deviation of 2.4 meV, which is four spacings of the lower half of the modes. The modes have Bose–Einstein statistics, and the structure is frozen at every temperature. Anharmonicity, the long free paths of sound waves, any electrons' heat and a film's interfaces are left out.", "known_error": "It failed its check, and can read far too low. For 17 films of silicon nitride, silicon and carbon at room temperature, it gave a median 0.7 of the measured value, and 0.4 to 1.0 for eight in ten. It told them apart no better than one constant does. Hydrogenated silicon came out at a third of the measured value, and a bulk diamond-like carbon at under a tenth. Three carbon films read 0.8 to 1.5 at room temperature, and 0.4 to 0.9 at 100 K.", "cautions": ["Some of these results are doubtful; see the notes after them."], "at_300_k_w_per_m_k": 1.47, "along_x_y_and_z_at_300_k_w_per_m_k": [1.42, 1.5, 1.5], "by_temperature_w_per_m_k": {"100 K": 0.457, "150 K": 0.794, "200 K": 1.08, "250 K": 1.3, "300 K": 1.47, "400 K": 1.71, "500 K": 1.85, "600 K": 1.94}, "notes_on_the_results": {"cautions": ["In this cell, halving or doubling the Gaussian changes the value at 300 K by 10%.", "In this cell, halving or doubling the Gaussian changes the value at 100 K by 29%."]}}, "dielectric_response": {"method": "Perturbation theory in r²SCAN+rVV10 by our DFT code, on a shifted 2×2×2 mesh, with the ions' part from the harmonic modes at Γ. One soft mode can dominate that part in a cell.", "known_error": "These weren't checked against measurements, and defect levels in a quenched cell's gap can inflate them. In 16 cells the electronic constant was a median 7% above that of a method in VASP, and the static one 11%.", "electronic_dielectric_constant": 12.0, "static_dielectric_constant": 15.5, "mean_born_charges_e": {"B": 0.94, "C": -0.99, "Si": 2.48}}, "run_times": ["r²SCAN+rVV10 relaxation, perturbation theory with a field and Allen–Feldman sums in our DFT code (98 atoms): 413 s on 16 vCPUs (AMD EPYC)."]}